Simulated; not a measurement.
{"formula": "TiSe2", "space_group": "P-3m1", "property": "the elastic constants, and the bulk, shear and Young's moduli", "method": {"name": "small strains, starting from the crystal as relaxed in vdW-DF-cx", "program": "VASP 6.6.1", "run_in": "vdW-DF-cx", "as_run": ["VASP strained the relaxed crystal, in vdW-DF-cx."], "by_quantity": ["bulk modulus: vdW-DF-cx, Hill's mean"], "in_general": "The cell is strained slightly along each independent direction, its atoms are relaxed, and the elastic constants are read from the stresses, in the ground state's own method and magnetic order. The moduli are Hill's means for a dense polycrystal at 0 K. They say how a perfect crystal gives at first, and nothing of when it yields or breaks. Our DFT code, VASP or ABINIT gives the forces and stresses, and our own scripts fit the constants to them. Outside our DFT code they also relax the atoms, and they correct VASP's stress for its cutoff."}, "notes": ["VASP strained the relaxed crystal, in vdW-DF-cx."], "values": {"bulk_modulus_in_GPa": 41, "shear_modulus_in_GPa": 29, "Young's_modulus_in_GPa": 70}, "structure": {"cell": {"a": 3.491, "c": 5.94}, "sites": [["Ti", "1a", 0, 0, 0], ["Se", "2d", "1/3", "2/3", 0.2612]], "relaxed_in": "vdW-DF-cx", "starting_structure": "a measured one from the Crystallography Open Database"}, "notes_on_the_results": {"notes": ["Elastic constants in GPa (atoms relaxed under strains of about 2%, x along a and y in the plane of a and b): C₁₁ = 117, C₁₂ = 26.2, C₁₃ = 17.6, C₃₃ = 49.0, C₄₄ = 19.8, C₁₄ = −6.5.", "A polycrystal, by Hill's mean: bulk modulus 41.2 GPa, shear modulus 28.7 GPa, Young's modulus 69.9 GPa, Poisson's ratio 0.22."]}, "run_times": {"this_calculation": ["The learned potential PET-OMat, finite-difference Hessian to precondition DFT's relaxation, 4 runs (3 atoms): 11 to 12 s each on 4 vCPUs (AMD EPYC), summing to 47 s.", "VASP, vdW-DF-cx relaxation in a fixed cell for the elastic constants, 4 runs (3 atoms, 5,733 k-points, 3 steps): 9.2 to 11 min each on 16 vCPUs, summing to 39 min.", "Together these used 10 vCPU-hours."]}}